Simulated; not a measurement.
{"formula": "C14H8N2O4", "space_group": "Pc", "property": "relaxed structure and formation energy", "method": {"name": "r²SCAN+rVV10", "program": "dft", "known_error": "On molecular and organic crystals with hydrogen in our tests, none with a Hubbard U, it put 14 formation energies 0.1 eV per atom below their measured enthalpies, and made volumes 5% too small, on average. Its competing phases and elements may have used any of our builds. Put on one zero, their energies agreed within 0.13 meV per atom in nine of ten, but about one magnetic run in fifty ended in another state."}, "notes": ["The hull is built from a list of measured and predicted phases of these elements, in the same method. Most of those were relaxed by a learned potential and then loosely by DFT, which in a few left the potential's cell as it was.", "The formation energy leaves out zero-point energy, which matters with so much hydrogen.", "The cohesive energy is relative to free atoms, and not to free molecules.", "An organic compound can lie far above the hull and still keep, since its bonds change only over high barriers.", "The groups are judged by their atoms' distances, and leave out bonds to metals.", "A label such as C1 counts that element's sites, in the structure's order.", "The formation energy is relative to graphite, H₂ molecules, O₂ molecules and N₂ molecules.", "Our list of phases has no other structure of this formula, so none was compared.", "In a crystal of molecules, the gap in r²SCAN+rVV10 was typically 35 to 45% narrower than by G₀W₀ in our tests."], "structure": {"cell": {"a": 12.748, "b": 6.171, "c": 7.097, "beta": 96.13}, "sites": [["C", "2a", 0, 0.0135, 0], ["C", "2a", 0.0314, 0.3607, 0.4292], ["C", "2a", 0.1079, 0.0367, 0.0406], ["C", "2a", 0.1381, 0.3218, 0.4752], ["C", "2a", 0.3801, 0.1592, 0.1885], ["C", "2a", 0.4893, 0.2265, 0.2639], ["C", "2a", 0.5027, 0.4363, 0.3374], ["C", "2a", 0.5757, 0.0883, 0.2549], ["C", "2a", 0.6021, 0.487, 0.9063], ["C", "2a", 0.6741, 0.1685, 0.321], ["C", "2a", 0.6868, 0.3755, 0.397], ["C", "2a", 0.7795, 0.0684, 0.3233], ["C", "2a", 0.7997, 0.41, 0.4598], ["C", "2a", 0.961, 0.1899, 0.4442], ["H", "2a", 0.0037, 0.5188, 0.3809], ["H", "2a", 0.1432, 0.1901, 0.0866], ["H", "2a", 0.1961, 0.4493, 0.4675], ["H", "2a", 0.2906, 0.0822, 0.5959], ["H", "2a", 0.4334, 0.462, 0.8379], ["H", "2a", 0.565, 0.0728, 0.6951], ["H", "2a", 0.6134, 0.3253, 0.9637], ["H", "2a", 0.9477, 0.149, 0.0141], ["O", "2a", 0.3086, 0.2921, 0.1673], ["O", "2a", 0.3705, 0.0478, 0.648], ["O", "2a", 0.8017, 0.1077, 0.7644], ["O", "2a", 0.8411, 0.4393, 0.0472], ["N", "2a", 0.1758, 0.127, 0.5305], ["N", "2a", 0.8521, 0.2228, 0.4054]], "relaxed_in": "r²SCAN+rVV10", "before_relaxation": {"source": "a measured one from the Crystallography Open Database", "space_group": "Pc", "cell": {"a": 13.053, "b": 6.321, "c": 7.45, "beta": 98.47}, "sites": [["C", "2a", 0, 0.0012, 0], ["C", "2a", 0.0308, 0.3599, 0.4282], ["C", "2a", 0.1072, 0.0267, 0.0417], ["C", "2a", 0.1378, 0.3218, 0.4757], ["C", "2a", 0.3813, 0.1616, 0.1806], ["C", "2a", 0.4916, 0.2262, 0.2538], ["C", "2a", 0.5047, 0.431, 0.3299], ["C", "2a", 0.5767, 0.0947, 0.2464], ["C", "2a", 0.6028, 0.4926, 0.9016], ["C", "2a", 0.6746, 0.174, 0.3137], ["C", "2a", 0.6868, 0.3727, 0.3915], ["C", "2a", 0.7801, 0.0764, 0.3169], ["C", "2a", 0.8003, 0.4094, 0.4574], ["C", "2a", 0.9619, 0.1944, 0.4432], ["H", "2a", 0.0062, 0.4954, 0.3868], ["H", "2a", 0.1335, 0.1623, 0.0791], ["H", "2a", 0.1849, 0.4349, 0.468], ["H", "2a", 0.3109, 0.0724, 0.5995], ["H", "2a", 0.4458, 0.4816, 0.8324], ["H", "2a", 0.5683, 0.044, 0.6972], ["H", "2a", 0.612, 0.3559, 0.9545], ["H", "2a", 0.9545, 0.1163, 0.0105], ["O", "2a", 0.3094, 0.2871, 0.1623], ["O", "2a", 0.3729, 0.0438, 0.6396], ["O", "2a", 0.8015, 0.0943, 0.7566], ["O", "2a", 0.8407, 0.4405, 0.0425], ["N", "2a", 0.1753, 0.1328, 0.5312], ["N", "2a", 0.8513, 0.2269, 0.4023]]}}, "values": {"formation_energy_eV_per_atom": -0.259, "energy_above_hull_meV_per_atom": 229, "cohesive_energy_eV_per_atom": 5.53, "band_gap_eV": 2.89, "gap_is_direct": true, "least_direct_gap_eV": 2.89, "density_g_per_cm3": 1.6, "volume_Å3_per_atom": 9.91, "magnetic_order": "none", "covalent_groups_of_non_metals_per_formula_unit": {"C14H8N2O4": 1}, "dimensions_of_bonding": 0, "is_polar": true, "nearest_neighbours_Å": {"H–O": 1.07, "C–H": 1.08, "C–O": 1.21, "C–N": 1.34, "C–C": 1.38}, "neighbours": {"C1, C2, C7, C8 and C9": "1 H at 1.08 Å and 2 C at 1.38 to 1.40 Å (C–C–C 117 to 121°)", "C3 and C4": "1 H at 1.08 Å, 1 N at 1.34 Å and 1 C at 1.38 to 1.39 Å (N–C–C 122 to 123°)", "C5": "2 O at 1.22 and 1.31 Å (125° apart) and 1 C at 1.50 Å", "C6, C10 and C11": "3 C at 1.38 to 1.50 Å", "C12 and C13": "1 O at 1.21 Å, 1 N at 1.41 Å and 1 C at 1.48 Å", "C14": "2 C at 1.39 and 1.40 Å and 1 N at 1.40 Å", "H1, H2, H3, H5, H6, H7 and H8": "1 C at 1.08 Å", "H4": "1 O at 1.07 Å, facing 1 N at 1.51 Å (O–H···N 177°)", "O1, O3 and O4": "1 C at 1.21 to 1.22 Å", "O2": "1 H at 1.07 Å and 1 C at 1.31 Å", "N1": "2 C at 1.34 Å (119° apart)", "N2": "3 C (1 at 1.40 and 2 at 1.41 Å)"}, "lowest_mixture_of_other_formulas": [{"formula": "C", "share_of_atoms": 0.446}, {"formula": "NH4HCO3", "space_group": "Pccn", "share_of_atoms": 0.357, "formation_energy_eV_per_atom": -0.965, "structure_is_from": "the Materials Project"}, {"formula": "NH4CH2O2N", "space_group": "Ibam", "share_of_atoms": 0.196, "formation_energy_eV_per_atom": -0.731, "structure_is_from": "the Materials Project"}], "energy_above_that_mixture_meV_per_atom": 229}, "measured": ["Measured at 100 K: a = 13.053 Å, b = 6.321 Å, c = 7.450 Å and β = 98.47° (Perman et al., Crystal Growth & Design, 2009; COD 4509831). The relaxed volume is 8.7% smaller. In the measured cell, the relaxed fractional coordinates put every atom but H within 0.09 Å of its measured place, and every H within 0.27 Å. A measured place of H is often rough, above all where it was found with X-rays, which hardly see H and put it too near the atom that it is bonded to."], "notes_on_the_results": {"notes": ["DFT reaches this structure both by itself and after a learned potential has taken the relaxation's first steps. No distortion of lower symmetry was looked for, except any that an order of spins or orbitals brings, so the crystal may be unstable against one.", "Its volume ends 9% smaller than in the measured structure from which it began. The calculation leaves out thermal and zero-point expansion.", "The strongest bonds, judged by their lengths, form separate C₁₄H₈O₄N₂ groups, and the shortest contact between those is H–N at 1.51 Å. Between atoms other than H it is O–N at 2.58 Å.", "No moments survive from a start with parallel spins.", "The band gap is direct, at the zone-boundary point k = (0.5, 0, 0). Here k is in the reciprocal axes of the conventional cell."]}, "run_times": {"relaxation_and_ground_state": ["The learned potential PET-MAD, first guess at the structure, which DFT may not use (56 atoms): 47 s on 4 vCPUs (AMD EPYC).", "r²SCAN+rVV10 single point, 2 runs (56 atoms, 18 k-points, spin-polarised): 22 to 28 s each on 16 vCPUs (Intel Xeon).", "r²SCAN+rVV10 relaxation, 5 runs (56 atoms): from 16 s (18 k-points, 2 steps) to 64 s (18 k-points, 12 steps) on 16 vCPUs (Intel Xeon), summing to 2.6 min.", "r²SCAN+rVV10 single point with band energies, 2 runs (56 atoms, 18 k-points): 16 s (bands at 5 k-points) and 42 s (bands at 57 k-points) on 16 vCPUs (Intel Xeon).", "Together these used 74 vCPU-minutes."]}}